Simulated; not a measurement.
{"formula": "Ag2CdSnSe2S2", "space_group": "Fmm2", "property": "point defect", "of": {"defect": "Cd vacancy"}, "method": {"name": "HSE06 supercell at one k-point, with the atoms held where r²SCAN+rVV10 left them after a search in PBEsol, and corrected for its size", "program": "VASP 6.6.1, with our DFT code for the band gap and the permittivities, and pydefect 0.10.1 for the correction"}, "notes": ["VASP then ran HSE06 on three of the defect's structures and on the perfect cell, with the atoms held. Those are the states that were stable in r²SCAN or might become so, and the hybrid hasn't tested any other charge. The valence-band top is the perfect cell's highest level, moved by r²SCAN's step from its k-point to the true top, and the gap of 0.9 eV is HSE06's by our DFT code. These values leave out spin–orbit coupling, which hardly changes the ground state's gap.", "Only the nearest neighbours are listed, so longer bonds may be left out.", "The remaining notes are on the crystal's structure and ground state.", "r²SCAN+rVV10 puts Cu's and Ag's filled d levels too high, so such a compound's gap is typically 0.6 to 1.1 eV too narrow, and can close."], "caution": "Some of these results are doubtful; see the notes after them.", "structure": {"cell": {"a": 8.147, "b": 8.372, "c": 12.096}, "sites": [["Ag", "8b", 0.25, 0.25, 0], ["Cd", "4a", 0, 0, 0.2307], ["Sn", "4a", 0, 0, 0.7364], ["Se", "8c", 0, 0.2445, 0.8604], ["S", "8d", 0.2376, 0, 0.6143]], "relaxed_in": "r²SCAN+rVV10", "starting_structure": "a calculated one from the Open Quantum Materials Database"}, "values": {"host_band_gap_eV": 0.91, "stable_charges": [0, -1, -2], "transition_levels": [{"charges": "0/-1", "above_valence_band_eV": null, "below_conduction_band_eV": null}, {"charges": "-1/-2", "above_valence_band_eV": null, "below_conduction_band_eV": null}]}, "ground_state": {"method": "r²SCAN+rVV10", "program": "our DFT code", "energy_above_hull_meV_per_atom": 24, "magnetic_order": "none"}, "notes_on_the_results": {"notes": ["Charges from +2 to −2 were calculated, in a supercell of 48 atoms whose images lie 11.1 Å apart. There, at one mean-value k-point, away from Γ, VASP relaxed 21 defect structures with PBEsol, and then, with r²SCAN+rVV10, the best at each charge that the defect held. A relaxation stops, often at its first step in the second functional, once it is predicted to gain under 4 meV more in the first or 8 meV in the second, and that gain is counted. One that runs out of steps may have up to 50 meV left. The size correction (after Kumagai and Oba) uses a static permittivity of 9.5 to 10.8 by axis, from our DFT code's perturbation theory with r²SCAN. That functional gives this crystal a direct gap of only 0.35 eV, so the permittivity is a rough one, from a coarse k-mesh that avoids the points of high symmetry.", "A carrier is widely spread in the hybrid. In so small a cell its exchange with itself and the size correction then make its level too deep, so that isn't settled. In our tests such acceptors came out 0.15 to 0.35 eV deeper than measured.", "As the Fermi level rises through the gap, the defect's charge goes from 0 to −1, then −2. (0/−1) isn't settled, and came out 0.34 eV above the valence-band top and 0.56 eV below the conduction-band bottom. (−1/−2) isn't settled, and came out 0.43 eV above the valence-band top and 0.48 eV below the conduction-band bottom. No positive state was found to be stable in the gap.", "Counting from the valence-band top, the study from r²SCAN+rVV10's energies, in the same gap, has (0/−1) at 0.25 eV; (−1/−2) at 0.30 eV.", "At a charge of −2, its 2 nearest S (at first 2.56 Å away) move about 0.1 Å inwards, and its 2 nearest Se (at first 2.65 Å away) move about 0.35 Å inwards. At a charge of −1, with one unpaired electron and 52% of the atoms' spin on six Se, its 2 nearest S (at first 2.56 Å away) move about 0.1 Å inwards, and its 2 nearest Se (at first 2.65 Å away) move about 0.35 Å inwards. At a charge of 0, one Se atom nearby moves 1.1 Å towards the site, and then has 1 S at 2.24 Å and 1 Sn at 2.67 Å.", "At a charge of −1 a carrier has a wide orbital, which in so small a cell gains up to 0.11 eV too much by exchange with itself, so it may be bound that much less.", "At a charge of +2 at least one starting structure didn't settle, or rearranged the whole cell, and is left out. At a charge of 0 or above, the vacancy's holes can bond the anions around it in many ways. So further starting structures brought those anions together, or moved one towards the empty site. The most promising new structures, if any, were also relaxed in r²SCAN+rVV10, and count where it finds them clearly lower. A still lower one isn't ruled out."], "on_the_method": {"known_error": "This sort of defect wasn't checked systematically, but donors' levels deeper than 0.1 eV were 0.3 eV from measured ones on average, and anion vacancies' 0.5 eV."}}, "run_times": {"this_property": ["Our DFT code, r²SCAN single point, 2 runs (8 atoms): 11 s (45 k-points) and 28 s (180 k-points) on 4 vCPUs (AMD EPYC).", "Our DFT code, r²SCAN single point with band energies, 3 runs (8 atoms, 128 k-points): from 12 s (bands at 4 k-points) to 45 s (bands at 110 k-points) on 4 vCPUs (AMD EPYC), summing to 77 s.", "Our DFT code, HSE06 single point with band energies (8 atoms, 75 k-points, bands at 1 k-point): 93 s on 16 vCPUs (AMD EPYC).", "Our DFT code, HSE06 single point (8 atoms, 75 k-points): 62 s on 16 vCPUs (AMD EPYC).", "Our DFT code, r²SCAN single point with band energies (8 atoms, 5×5×5 k-mesh, bands at 4 k-points): 15 s on 4 vCPUs (AMD EPYC).", "Our DFT code, r²SCAN DFPT permittivity and Born charges with their ground state (8 atoms, 45 k-points): 8.3 min on 4 vCPUs (AMD EPYC).", "Our DFT code, r²SCAN DFPT Γ-point phonons with their ground state (8 atoms, 45 k-points): 12 min on 16 vCPUs (AMD EPYC).", "pydefect, finite-size charge corrections, 18 runs: 2 to 3 s each on 4 vCPUs, summing to 40 s.", "Its runs, timed or not, include those on the perfect crystal, and the semilocal search for the defect's structures."]}}